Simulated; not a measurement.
{"material": "I4/mmm MoSi₂(001) on Cmcm NbB(010)", "family": "joints between two conductors", "design": {"substrate": "NbB", "film": "MoSi2", "fit": 1}, "method": "One abrupt interface between two stoichiometric slabs in vacuum, at 0 K, with the film strained to the substrate. Indices are on the axes of each space group's standard setting. Each crystal was relaxed beforehand in r²SCAN+rVV10 in VASP. The learned potential PET-MAD ranked its faces and endings, and with D3 chose the arrangement, and but for magnetic metals and some other magnets set the film's thinning and inner displacements and each slab's far face, which DFT holds as they are. r²SCAN+rVV10 in our DFT code (PAW, 480 eV, dipole correction) relaxed up to 6 Å on each side of the interface, and the same atoms of each slab alone, for up to three pairs of endings. The values are those of the pair with the highest work of separation less the cost of its two cuts, which is the potential's less what the bare slabs gain in DFT.", "check_against_measurements": {"summary": "The works were compared with published values for 30 pairs. The 6 pairs of solid elements, whose values rest on estimated surface energies, were 0.27 J/m² off (root mean square), but the 24 of a metal on a carbide, nitride or boride, mostly measured as liquid drops and then raised by 28% (the median by which the solid metals' calculated surface energies exceed their liquids' measured surface tensions), were 1.3 J/m² too high on average, and their differences hardly beat predicting none (1.15 against 1.26 J/m²). The work functions of 41 faces, nearly all of elements, were 0.31 eV off, and 0.11 eV too low on average. Works between other compounds, and the distance, are unchecked. About a fifth of the library was added after this comparison: most of its magnets, ordered alloys and semimetals, every crystal of over 24 atoms, and those with Pr, Nd or a noble gas.", "properties": {"work of separation": {"bar": "missed, with an error in a change of 1.18 J/m², against a bar of 0.45 and 1.44 for predicting no change", "least_change_taken_as_resolved": "1.45 J/m²"}, "contact potential": {"bar": "missed, with an error in a change of 0.41 eV, against a bar of 0.30 and 0.82 for predicting no change", "least_change_taken_as_resolved": "0.45 eV"}}}, "warnings": ["Nothing tests how far the two crystals would react in time, or whether this interface could be grown. Other faces, endings or oxygen contents can give very different values."], "substrate": {"formula": "NbB", "space_group": "Cmcm", "lattice_lengths_A": [3.292, 8.725, 3.164], "face": "(010)", "cells_in_the_ending": 1, "outer_planes_before_relaxing": "Nb, B at 0.8 Å, B at 1.8 Å, Nb at 2.5 Å", "on_the_relaxed_bare_face": "each element's outermost atom lies at a depth of 0.0 Å for Nb and 0.8 Å for B", "bare_work_function_eV": 4.08}, "film": {"formula": "MoSi2", "space_group": "I4/mmm", "lattice_lengths_A": [3.198, 3.198, 7.817], "face": "(001)", "cells_in_the_ending": 1, "outer_planes_before_relaxing": "Si, Mo at 1.3 Å, Si at 2.6 Å", "on_the_relaxed_bare_face": "each element's outermost atom lies at a depth of 0.0 Å for Si and 1.2 Å for Mo", "note": "The lattice lengths are the unstrained crystal's, and the bare levels the strained film's.", "bare_work_function_eV": 4.59}, "fit": "1 cell of MoSi₂(001) on 1 of NbB(010), with [010] along [001], in 10.4 Å² and 21 atoms; the film is strained by +2.9% and −1.1% in the plane and +0.1% along its normal", "values": {"work_of_separation_J_per_m2": 4.57, "shortest_distance_across_A": 2.33, "contact_potential_eV": 0.51}, "standard_errors": {}, "definitions": {"work_of_separation_J_per_m2": "The energy to part the interface into two relaxed slabs, with the film still strained.", "shortest_distance_across_A": "The shortest distance between an atom of the substrate and one of the film.", "contact_potential_eV": "The film's work function less the substrate's, on the bare faces that join."}, "search": ["the learned potential PET-MAD, with D3's dispersion, relaxed 32 placings, and has a work of separation of 5.08 J/m² for this one", "NbB ends, before relaxing and in one cell of its face, in Nb, B at 0.8 Å, B at 1.8 Å, Nb at 2.5 Å", "MoSi₂ ends, before relaxing and in one cell of its face, in Si, Mo at 1.3 Å, Si at 2.6 Å"], "other_endings": [], "bonding": "shortest distance across 2.33 Å (Si–B, the film's atom first); contacts within 1.17 times their covalent radii and 0.7 Å of both atoms' shortest: Si–Nb 38.4 per nm² at 2.75 Å, Mo–Nb 9.6 per nm² at 2.87 Å", "structure": {"cell_A": [[3.164, 0.0, 0.0], [0.0, 3.292, 0.0], [0.0, 0.0, 36.0]], "symbols": "Nb B B Nb Nb B B Nb Nb B B Nb Si Mo Si Si Mo Si Si Mo Si", "substrate_atoms": 12, "positions_from_the_learned_potential_A": [[0.79, 3.29, 6.54], [2.37, 1.64, 7.27], [0.79, 1.64, 8.26], [2.37, 3.29, 9.02], [0.79, 1.65, 10.83], [2.37, 3.29, 11.59], [0.79, 0.0, 12.62], [2.37, 1.65, 13.36], [0.79, 0.0, 15.19], [2.37, 1.65, 15.94], [0.79, 1.65, 16.96], [2.38, 0.0, 17.68], [0.79, 1.64, 29.46], [2.37, 3.29, 28.24], [0.79, 1.64, 26.98], [2.37, 3.29, 25.68], [0.79, 1.64, 24.41], [2.37, 3.29, 23.12], [0.79, 1.65, 21.82], [2.37, 3.29, 20.57], [0.79, 1.64, 19.25]], "relaxed_positions_A": [[0.79, 3.29, 6.54], [2.37, 1.64, 7.27], [0.79, 1.64, 8.26], [2.37, 3.29, 9.02], [0.79, 1.65, 10.83], [2.37, 3.29, 11.59], [0.79, 0.0, 12.62], [2.37, 1.65, 13.36], [0.79, 0.0, 15.2], [2.37, 1.65, 15.96], [0.79, 1.65, 16.94], [2.37, 0.0, 17.74], [0.79, 1.64, 29.59], [2.37, 3.29, 28.36], [0.79, 1.64, 27.11], [2.37, 3.29, 25.8], [0.79, 1.64, 24.54], [2.37, 3.29, 23.24], [0.79, 1.64, 21.9], [2.37, 3.29, 20.62], [0.79, 1.65, 19.27]], "largest_force_eV_per_A": 0.053}, "run_times": ["structure search with the learned potential PET-MAD and D3 (21 atoms): 57 s on 16 vCPUs (AMD EPYC).", "r²SCAN+rVV10 relaxation of a slab in our DFT code, 3 runs (9 to 21 atoms): 29 to 47 s each on 16 vCPUs (AMD EPYC, Intel Xeon).", "r²SCAN+rVV10 single point of a slab in our DFT code, 3 runs (9 to 21 atoms): 7 to 26 s each on 16 vCPUs (AMD EPYC, Intel Xeon)."]}